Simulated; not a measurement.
{"title": "H₂O₂ breaking the Si–Si back bond of (*Si)₃Si(OH), on Si(111), with one H on each top Si atom", "sort": "cleavage of a back bond", "process": "chemical etching, by neutral molecules or atoms in a vacuum, with no ions, light or solvent", "equation": "(*Si)₃Si(OH) + H₂O₂(g) → (*Si)₂Si(OH)₂ + *Si(OH)", "notation": "A star marks an atom that is bound to the rest of the solid, a dot a dangling bond, and (g) one molecule or atom in the gas.", "surface": "Si(111), with one H on each top Si atom. On the reacting Si atom, OH took the place of H.", "molecules": ["H₂O₂, hydrogen peroxide"], "series": [{"series": "A molecule breaks one of a surface atom's bonds (the proton's relay: none; the surface: Si(111), with one H on each top Si atom; the site: 1; the bond: to *Si (a back bond); the atom's end groups: (OH); the atom's bonds to the solid: 3)", "what_changes": "the etchant", "here": "H₂O₂"}, {"series": "A molecule breaks one of a surface atom's bonds (the etchant: H₂O₂; the proton's relay: none; the surface: Si(111), with one H on each top Si atom; the site: 1; the bond: to *Si (a back bond); the atom's bonds to the solid: 3)", "what_changes": "the atom's end groups", "here": "(OH)"}, {"series": "A molecule breaks one of a surface atom's bonds (the etchant: H₂O₂; the proton's relay: none; the atom's end groups: (OH); the atom's bonds to the solid: 3; the kind of bond: one to the solid)", "what_changes": "the surface and its site, and where an atom has unlike bonds the one that breaks", "here": "Si(111), with one H on each top Si atom; site 1; (*Si)₃Si(OH); bond to *Si (a back bond)"}, {"series": "A molecule breaks one of a surface atom's bonds (the etchant: H₂O₂; the proton's relay: none; the surface: Si(111), with one H on each top Si atom; the site: 1; the atom's end groups at first: (OH); the kind of bond: one to the solid; the earlier steps' gas: H₂O)", "what_changes": "the number of earlier steps on that atom", "here": "0, (*Si)₃Si(OH), bond to *Si (a back bond)"}], "method": {"slab": "The slab was cut from the bulk crystal, with 3 bilayers and an H-capped back. The lowest bilayer and its H are held. For this record DFT relaxed all but the 27 held atoms of the slab's 73 (Si₅₄H₁₈O), in a periodic cell of 11.53 by 11.53 Å at 120° (1.15 nm²) that is 25 Å high. The cell's sides and the held atoms' places were set beforehand, with our DFT code, another plane-wave PAW code.", "dft": "Plane-wave PAW DFT in VASP 6.6.1, with a cutoff of 500 eV, a 2×2 mesh of k-points shifted from Γ by 0.5 and 0.5 of a step, Gaussian smearing of 0.01 eV and a dipole correction. Each gas is one molecule in a box, at the same cutoff. The PAW datasets are VASP's H_GW, O_GW_new and Si, whose projectors are applied in real space on slabs. Structures were converged on r²SCAN+rVV10's own forces, to 0.03 eV/Å unless a doubt says otherwise, by our optimiser, in which a learned potential only chooses the next point. Each energy is then a single point from a fresh start, with its total moment held at a whole number. Where a closed shell on a slab had orbitals that polarise easily, or a narrow gap, a start with opposed moments was tried too, and a triplet if that won, if the gap was narrow or, in r²SCAN+rVV10, if one atom had filled and empty levels close together. A molecule with a small gap was tried at other total moments. Other methods began from r²SCAN+rVV10's moments, and on a slab kept an open shell's total. The lowest state is given, and that search can miss a lower one. The values in HSE06-D3(BJ), rev-vdW-DF2 and RPBE are such single points on r²SCAN+rVV10's structures, and not those methods' own minima or saddles. RPBE has no dispersion term, so can put a state that dispersion binds, as it does a large adsorbed molecule, far too high. Short launches in RPBE start each run, seed its spins, and print the charges of r²SCAN+rVV10's orbitals, which they then hold still. Their energies and forces, of which VASP can warn, aren't used. HSE06's exact exchange is on VASP's coarser grid (PRECFOCK = Fast), which by an estimate puts about 1% of such cases off by 0.02 to 0.05 eV, or over 10% of a small value.", "search": "Paths were searched with the potential PET-MAD (PET-MAD-S 1.6, learned from r²SCAN without spin), with D3(BJ) added. From 3 choices of reacting atoms it relaxed 80 poses with the bonds half made, tried to climb from 16 of them to saddles, and drove the bonds from 26 other starts, and found 0 paths. A path, or another reaction altogether, may exist. Beside those counts, a second search from 40 new starts, with another learned potential, offered DFT no further path. Paths that begin after some other reaction were refused. Products with no other broken bond were also sought from every side of the bond. A further try sought open lines along which to lead the etchant to the bond, but none looked promising in PET-MAD, so DFT followed none.", "zero_point_terms": "They are harmonic, from the vibrations of 15 atoms at and around the reacting bonds, with all the others held. DFT's are from central differences of 0.03 Å, which soften the turning of an X–H, so that a free H₂'s or HF's reads up to about 200i cm⁻¹. "}, "known_errors": ["Where 17 saddles from the same search were set against experiments, mostly for small molecules on silicon and metals, r²SCAN+rVV10's energy from the gas was off by 0.38 eV on average (70% of their mean size), and too low in 16. Against seven measured activation energies of eliminations from silanes, halodisilanes and germanes in the gas, r²SCAN+rVV10 with zero-point terms was off by 0.18 eV on average (8%), and missed our mark on the changes between like reactions (0.28 eV off, or about 100% of their mean size). On those molecules ωB97M-V (7%) and CCSD(T) (5%) met our marks. The highest step of one atom's removal didn't predict the measured activation energies of eight whole etches of Si and SiO₂, and missed our mark. Three of those, all by halogens or their atoms, had a stage for which no path to a stable product was found, and the other five were off by 0.8 eV on average (about 80%). These checks, and any counts of repeated searches, are from calculations in our DFT code, another code. The quickest 26 of 28 steps that were searched afresh in both codes had the same sort of outcome, though in one a search found only a part of the path. Their r²SCAN+rVV10 barriers and other energies differed by a mean 0.018 eV (under 2%), and by at most 0.05 eV but for two reaction energies (0.13 and 0.28 eV), whose searches probably found different products. The other 2 weren't compared.", "In a random 44 steps with a whole barrier, a harder search from another seed moved that by a mean 0.04 eV (3%), and lowered no highest saddle by over 0.05 eV, but in two it found only a barrier 0.3 or 0.5 eV (5 or 48%) higher. Of eight with a partial or stray path, it lowered one by 1.05 eV (75% of those barriers' mean). Of 11 with no barrier, it gave a saddle in one. ", "Energies are electronic ones, extrapolated to no smearing, with no zero-point, thermal or entropy terms and no spin–orbit coupling. They hold for this slab and coverage, and the slab's size wasn't varied for this case."], "doubts": ["In this step both of the molecule's halves form new bonds. A step in which one atom is taken and the rest escapes as a radical wasn't searched, and may be easier."], "reacting_bonds": {"mechanism_searched": "The reacting Si atom gains OH, and the Si atom from which it parts gains OH.", "where_the_product's_search_began": "directly", "bonds_to_form": ["Si46–O74", "Si45–O75"], "bonds_to_break": ["O74–O75", "Si46–Si45"]}, "outcome": "No path for this step was found, so the barrier is unknown. The search ended thus: “The search with the potential found no path.” The product is the lowest that a separate search with the potential found, relaxed by DFT.", "values": [{"quantity": "barrier", "definition": "No path was found.", "eV": null}, {"quantity": "reaction energy", "definition": "The energy of the surface after the step less that of the reactants apart. It's negative where the step releases energy.", "eV": {"r²SCAN+rVV10": -3.84, "HSE06-D3(BJ)": -3.64, "rev-vdW-DF2": -3.52, "RPBE": -2.54}, "agreement": "The slab's 3 methods with dispersion agree on the sign, and span 0.32 eV, or 8% of r²SCAN+rVV10's value. RPBE, without dispersion, has the same sign as r²SCAN+rVV10.", "zero_point_term_to_add_eV": {"r²SCAN+rVV10": 0.07}}], "states": {"about": "All of these are r²SCAN+rVV10's, unless a key names another method. An atom's number is its place in the cell, and a bonded neighbour is any atom within about 1.3 times the sum of the covalent radii, which at a saddle can be a mere contact. Energies count from the surface before the step, with any arriving gas far away. Stiff vibrations are the harmonic ones above 1300 cm⁻¹, of the atoms around the reacting bonds alone. A slab's gap and edges are those of the whole thin slab at its k-points, surface states and underside included, so they aren't the material's own. Those points omit Γ, so they can overstate even the slab's gap, and serve only to compare states. Where a molecule has no bound empty level, its LUMO is a state of its box. The dipole is the whole cell's, and is positive where its positive end is on top. Bader's charges are left out where their basins were doubtful, and on a slab with covalent bonds between like atoms, where their signs can mislead. Hirshfeld's are on another scale, and are usually several times smaller. ", "in_order": [{"state": "the surface before the step", "is": "a minimum", "lengths_Å": {"Si46–Si45": 2.34}, "stiff_vibrations_per_cm": [2151, 2154, 3812], "bonded_neighbours_Å": {"Si45": "Si46 2.34, Si54 2.35, Si48 2.35, Si30 2.35", "Si46": "O72 1.66, Si45 2.34, Si37 2.35, Si43 2.35"}, "hirshfeld_charges_e": {"Si45": 0.0, "Si46": 0.16}, "gap_eV": {"r²SCAN+rVV10": 1.42, "HSE06-D3(BJ)": 1.84}, "band_edges_from_the_vacuum_eV": {"r²SCAN+rVV10": {"highest_filled": -4.98, "lowest_empty": -3.56}, "HSE06-D3(BJ)": {"highest_filled": -5.22, "lowest_empty": -3.38}}, "dipole_e_Å": 0.04}, {"state": "the arriving gas", "is": "a molecule of H₂O₂", "lengths_Å": {"O74–O75": 1.45}, "stiff_vibrations_per_cm": [1326, 1430, 3721, 3733], "bonded_neighbours_Å": {"O74": "H76 0.97, O75 1.45", "O75": "H77 0.97, O74 1.45"}, "hirshfeld_charges_e": {"O74": -0.16, "O75": -0.16}, "homo_lumo_gap_eV": {"r²SCAN+rVV10": 5.91, "HSE06-D3(BJ)": 7.35}}, {"state": "the surface after the step", "is": "a minimum", "energy_eV": -3.84, "lengths_Å": {"Si46–O74": 1.67, "Si45–O75": 1.69, "O74–O75": 2.35, "Si46–Si45": 3.4}, "stiff_vibrations_per_cm": [2166, 2169, 3635, 3823, 3828], "bonded_neighbours_Å": {"Si45": "O75 1.69, Si54 2.31, Si48 2.31, Si30 2.32", "Si46": "O74 1.67, O72 1.68, O75 2.02, Si43 2.37, Si37 2.38", "O74": "H76 0.96, Si46 1.67", "O75": "H77 0.97, Si45 1.69, Si46 2.02"}, "hirshfeld_charges_e": {"Si45": 0.14, "Si46": 0.28, "O74": -0.28, "O75": -0.2}, "gap_eV": {"r²SCAN+rVV10": 1.53, "HSE06-D3(BJ)": 1.95}, "band_edges_from_the_vacuum_eV": {"r²SCAN+rVV10": {"highest_filled": -5.14, "lowest_empty": -3.61}, "HSE06-D3(BJ)": {"highest_filled": -5.41, "lowest_empty": -3.46}}, "dipole_e_Å": -0.04, "other_bonds_since_the_reactants": "Si46–O75 formed"}]}, "structures": {"about": "Positions in Å of the reacting groups and the atoms that hold them, with the vacuum along +z. The minima and saddles are r²SCAN+rVV10's. The slab is periodic in its plane, so two bonded atoms may be printed a cell apart.", "the surface before the step": "Si30 3.84 2.22 11.42; Si37 5.76 5.54 13.76; Si43 1.93 5.54 13.76; Si45 3.85 2.21 13.77; Si46 3.85 4.42 14.54; Si48 5.77 1.10 14.53; Si54 1.92 1.11 14.53; O72 3.85 4.31 16.20", "the surface after the step": "Si30 3.84 2.06 11.26; Si37 5.78 5.72 13.91; Si43 1.91 5.73 13.91; Si45 3.84 2.02 13.58; Si46 3.84 5.05 15.11; Si48 5.77 1.17 14.52; Si54 1.92 1.17 14.52; O72 3.86 5.99 16.50; O74 3.81 3.60 15.94; O75 3.82 3.71 13.60; H76 3.82 3.74 16.89; H77 3.96 4.13 12.74"}, "run_times": ["relaxations with the learned potential PET-MAD and D3(BJ) (73 atoms): 47 s on 8 vCPUs (AMD EPYC).", "r²SCAN+rVV10 relaxation in VASP, with the learned potential PET-MAD choosing the steps, 3 runs (73 atoms): 431 to 579 s each on 16 vCPUs (AMD EPYC, Intel Xeon).", "r²SCAN+rVV10 single point in VASP, after a rough start in RPBE, 17 runs (73 to 77 atoms): 219 to 2,923 s each on 32 vCPUs (AMD EPYC, Intel Xeon).", "search for the step's paths with the learned potential PET-MAD and D3(BJ), 2 runs (77 atoms): 1,429 to 3,901 s each on 16 vCPUs (AMD EPYC).", "starts for a second search with the learned potential PET-MAD and D3(BJ), 2 runs (77 atoms): 180 to 194 s each on 8 vCPUs (AMD EPYC).", "searches for saddles and their ends with a learned potential, and not DFT, 2 runs (77 atoms): 113 to 294 s each on one shared H100.", "search for the lowest product with the learned potential PET-MAD and D3(BJ) (77 atoms): 598 s on 16 vCPUs (AMD EPYC).", "r²SCAN+rVV10 relaxation of a molecule in VASP, with the learned potential PET-MAD choosing the steps (4 atoms): 272 s on 8 vCPUs (AMD EPYC).", "r²SCAN+rVV10 single point of a molecule in VASP, after a rough start in RPBE (4 atoms): 99 s on 8 vCPUs (AMD EPYC).", "r²SCAN+rVV10 relaxation in VASP, with the learned potential PET-MAD choosing the steps, 8 runs (73 to 77 atoms): 285 to 1,295 s each on 32 vCPUs (AMD EPYC, Intel Xeon).", "rev-vdW-DF2 single point of a molecule in VASP, after a rough start in RPBE (4 atoms): 37 s on 8 vCPUs (AMD EPYC).", "RPBE single point of a molecule in VASP, after a rough start in RPBE (4 atoms): 22 s on 8 vCPUs (AMD EPYC).", "HSE06-D3(BJ) single point of a molecule in VASP, after a rough start in RPBE (4 atoms): 30 s on 8 vCPUs (AMD EPYC).", "rev-vdW-DF2 single point in VASP, after a rough start in RPBE, 5 runs (73 to 77 atoms): 202 to 352 s each on 16 vCPUs (AMD EPYC, Intel Xeon).", "RPBE single point in VASP, after a rough start in RPBE, 5 runs (73 to 77 atoms): 166 to 299 s each on 16 vCPUs (AMD EPYC, Intel Xeon).", "HSE06-D3(BJ) single point in VASP, after a rough start in RPBE, 6 runs (73 to 77 atoms): 628 to 2,110 s each on 32 vCPUs (AMD EPYC, Intel Xeon).", "r²SCAN+rVV10 force constants by finite differences in VASP, 6 runs (73 to 77 atoms): 4,433 to 13,403 s each on 32 vCPUs (AMD EPYC, Intel Xeon).", "r²SCAN+rVV10 force constants by finite differences in VASP (4 atoms): 442 s on 8 vCPUs (AMD EPYC).", "r²SCAN+rVV10 search for saddles and their ends in VASP, with the learned potential PET-MAD choosing the steps, 2 runs (77 atoms): 7,464 to 23,285 s each on 32 vCPUs (AMD EPYC, Intel Xeon).", "rev-vdW-DF2 single point in VASP, after a rough start in RPBE (77 atoms): 1,222 s on 32 vCPUs (AMD EPYC).", "RPBE single point in VASP, after a rough start in RPBE (77 atoms): 603 s on 32 vCPUs (AMD EPYC).", "search for open lines to the bond with the learned potential PET-MAD and D3(BJ) (77 atoms): 649 s on 16 vCPUs (AMD EPYC).", "search for an intact product with the learned potential PET-MAD and D3(BJ) (77 atoms): 295 s on 16 vCPUs (Intel Xeon)."]}